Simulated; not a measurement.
{"material": "amorphous Y₀.₈Ga₀.₂O₁.₅ on GaN", "family": "amorphous insulators on GaN and silicon carbide", "design": {"channel": "GaN", "host": "Y", "guest": "Ga", "share": 0.2, "nitrogen": 0}, "what": "one periodic stack of amorphous Y₀.₈Ga₀.₂O₁.₅ and GaN(0001), with two interfaces", "formula": "Ga129Y35H18N120O75", "method": "Quenched from the melt with the learned potential PET-MAD, and partly relaxed in r²SCAN with the channel's inner planes held. The barriers use this stack's line-up, HSE06 edges for the channel, and dielectric-dependent PBE0 edges for the vibrating glass. The channel is two mirrored halves, whose backs are capped with hydrogen and face each other across a gap.", "check_against_measurements": {"summary": "Barriers for holes were compared with 18 photoemission values from three groups, mostly of simple oxides on GaN. A change of insulator within one group's values was 0.63 eV off, against 1.03 eV for predicting no change, but among the metal oxides alone it was hardly better than predicting no change. Barriers for electrons failed the same check (1.6 eV off, no better than no change), and oxynitrides, the interface's own dipole and the other properties are unchecked.", "properties": {"barrier for holes": {"bar": "missed, with an error in a change of 0.63 eV, where 0.5 was allowed and predicting no change gives 1.03", "least_change_taken_as_resolved": "0.65 eV"}}, "failed": {"barrier for electrons": "an error in a change of 1.63 eV, against a bar of 0.50 and 1.60 for predicting no change"}}, "known_limit": "Against 12 measured cases on GaN and SiC, ten of this method's conduction edges were within about 0.8 eV, as often high as low. MgO's was about 3 eV too low, and that of an oxide of Al and Ti 1.5 eV too high. So a change in the barrier for electrons between insulators was no better than predicting none.", "caveats": ["By our own rule, a cell is partly crystallised if its cations' strongest Bragg peak is over half a perfect crystal's. Glassy ones have 0.15 to 0.4 of it, and some lie between.", "The hybrid's gaps of these glasses can miss those of real films by about 2 eV either way. Silica's is 9.9 eV against a measured 8.9 (Afanas'ev and Stesmans, 2000), and MgO's barriers on GaN are 2.3 eV for holes and 0.1 for electrons, against a measured 1.2 and 2.8 (Supardan and colleagues, 2019)."], "quench_ps": 13.8, "partly_crystallised": false, "strongest_bragg_peak_of_the_cations": 0.29, "barriers_ev": {"electrons": 1.54, "holes": 0.842}, "r2scan_gap_at_one_k_point_ev": 2.313, "largest_force_left_ev_angstrom": 0.068, "structure_from_learned_potential": {"lattice_angstrom": [[9.567, 5.524, 0.0], [-9.567, 5.524, 0.0], [0.0, 0.0, 47.477]], "sites_fractional": [["Ga", 0.0036, 0.4994, 0.5934], ["Ga", 0.1695, 0.8312, 0.5933], ["Ga", 0.0011, 0.9996, 0.5836], ["Ga", 0.1625, 0.3313, 0.5938], ["Ga", 0.3323, 0.6634, 0.5937], ["Ga", 0.3388, 0.1714, 0.5919], ["Ga", 0.4995, 0.4975, 0.5901], ["Ga", 0.6635, 0.8352, 0.5891], ["Ga", 0.4975, 0.0, 0.5892], ["Ga", 0.67, 0.3344, 0.5898], ["Ga", 0.8339, 0.6674, 0.5903], ["Ga", 0.8363, 0.1706, 0.5886], ["N", 0.1673, 0.6655, 0.5786], ["N", 0.3303, 0.0009, 0.5778], ["N", 0.1688, 0.1684, 0.5784], ["N", 0.3306, 0.4959, 0.5783], ["N", 0.4947, 0.8304, 0.5771], ["N", 0.5024, 0.3338, 0.5765], ["N", 0.6659, 0.668, 0.5773], ["N", 0.8342, 0.0004, 0.5762], ["N", 0.667, 0.1662, 0.5764], ["N", 0.8392, 0.5027, 0.5776], ["N", 0.0042, 0.8337, 0.5776], ["N", 0.0029, 0.336, 0.5773], ["Ga", 0.1669, 0.666, 0.5373], ["Ga", 0.3323, 0.9999, 0.5367], ["Ga", 0.1695, 0.1697, 0.5361], ["Ga", 0.3327, 0.4999, 0.5371], ["Ga", 0.4979, 0.832, 0.5362], ["Ga", 0.5005, 0.3335, 0.536], ["Ga", 0.6663, 0.6664, 0.5362], ["Ga", 0.832, 1.0, 0.5349], ["Ga", 0.6662, 0.1667, 0.5357], ["Ga", 0.8349, 0.5, 0.5366], ["Ga", 0.0012, 0.8315, 0.5357], ["Ga", 0.0014, 0.335, 0.5365], ["N", 0.0, 0.5, 0.5228], ["N", 0.1667, 0.8333, 0.5228], ["N", 0.0, 0.0, 0.5228], ["N", 0.1667, 0.3333, 0.5228], ["N", 0.3333, 0.6667, 0.5228], ["N", 0.3333, 0.1667, 0.5228], ["N", 0.5, 0.5, 0.5228], ["N", 0.6667, 0.8333, 0.5228], ["N", 0.5, 0.0, 0.5228], ["N", 0.6667, 0.3333, 0.5228], ["N", 0.8333, 0.6667, 0.5228], ["N", 0.8333, 0.1667, 0.5228], ["Ga", 0.0, 0.5, 0.4816], ["Ga", 0.1667, 0.8333, 0.4816], ["Ga", 0.0, 0.0, 0.4816], ["Ga", 0.1667, 0.3333, 0.4816], ["Ga", 0.3333, 0.6667, 0.4816], ["Ga", 0.3333, 0.1667, 0.4816], ["Ga", 0.5, 0.5, 0.4816], ["Ga", 0.6667, 0.8333, 0.4816], ["Ga", 0.5, 0.0, 0.4816], ["Ga", 0.6667, 0.3333, 0.4816], ["Ga", 0.8333, 0.6667, 0.4816], ["Ga", 0.8333, 0.1667, 0.4816], ["N", 0.1667, 0.6667, 0.4681], ["N", 0.3333, 1.0, 0.4681], ["N", 0.1667, 0.1667, 0.4681], ["N", 0.3333, 0.5, 0.4681], ["N", 0.5, 0.8333, 0.4681], ["N", 0.5, 0.3333, 0.4681], ["N", 0.6667, 0.6667, 0.4681], ["N", 0.8333, 1.0, 0.4681], ["N", 0.6667, 0.1667, 0.4681], ["N", 0.8333, 0.5, 0.4681], ["N", 0.0, 0.8333, 0.4681], ["N", 1.0, 0.3333, 0.4681], ["Ga", 0.1667, 0.6667, 0.4269], ["Ga", 0.3333, 1.0, 0.4269], ["Ga", 0.1667, 0.1667, 0.4269], ["Ga", 0.3333, 0.5, 0.4269], ["Ga", 0.5, 0.8333, 0.4269], ["Ga", 0.5, 0.3333, 0.4269], ["Ga", 0.6667, 0.6667, 0.4269], ["Ga", 0.8333, 1.0, 0.4269], ["Ga", 0.6667, 0.1667, 0.4269], ["Ga", 0.8333, 0.5, 0.4269], ["Ga", 0.0, 0.8333, 0.4269], ["Ga", 1.0, 0.3333, 0.4269], ["N", 0.0, 0.5, 0.4134], ["N", 0.1667, 0.8333, 0.4134], ["N", 0.0, 0.0, 0.4134], ["N", 0.1667, 0.3333, 0.4134], ["N", 0.3333, 0.6667, 0.4134], ["N", 0.3333, 0.1667, 0.4134], ["N", 0.5, 0.5, 0.4134], ["N", 0.6667, 0.8333, 0.4134], ["N", 0.5, 0.0, 0.4134], ["N", 0.6667, 0.3333, 0.4134], ["N", 0.8333, 0.6667, 0.4134], ["N", 0.8333, 0.1667, 0.4134], ["Ga", 0.0, 0.5, 0.3722], ["Ga", 0.1667, 0.8333, 0.3722], ["Ga", 0.0, 0.0, 0.3722], ["Ga", 0.1667, 0.3333, 0.3722], ["Ga", 0.3333, 0.6667, 0.3722], ["Ga", 0.3333, 0.1667, 0.3722], ["Ga", 0.5, 0.5, 0.3722], ["Ga", 0.6667, 0.8333, 0.3722], ["Ga", 0.5, 0.0, 0.3722], ["Ga", 0.6667, 0.3333, 0.3722], ["Ga", 0.8333, 0.6667, 0.3722], ["Ga", 0.8333, 0.1667, 0.3722], ["N", 0.1667, 0.6667, 0.3587], ["N", 0.3333, 1.0, 0.3587], ["N", 0.1667, 0.1667, 0.3587], ["N", 0.3333, 0.5, 0.3587], ["N", 0.5, 0.8333, 0.3587], ["N", 0.5, 0.3333, 0.3587], ["N", 0.6667, 0.6667, 0.3587], ["N", 0.8333, 1.0, 0.3587], ["N", 0.6667, 0.1667, 0.3587], ["N", 0.8333, 0.5, 0.3587], ["N", 0.0, 0.8333, 0.3587], ["N", 1.0, 0.3333, 0.3587], ["H", 0.3333, 1.0, 0.3372], ["H", 0.1667, 0.1667, 0.3372], ["H", 0.3333, 0.5, 0.3372], ["H", 0.5, 0.8333, 0.3372], ["H", 0.6667, 0.6667, 0.3372], ["H", 0.6667, 0.1667, 0.3372], ["H", 0.8333, 0.5, 0.3372], ["H", 0.0, 0.8333, 0.3372], ["H", 1.0, 0.3333, 0.3372], ["Ga", 0.9987, 0.5094, 0.998], ["Ga", 0.1608, 0.8347, 0.9991], ["Ga", 0.0025, 0.0037, 0.9995], ["Ga", 0.169, 0.3401, 0.9994], ["Ga", 0.3305, 0.677, 0.9995], ["Ga", 0.3354, 0.1702, 0.0083], ["Ga", 0.495, 0.5094, 0.0003], ["Ga", 0.6613, 0.8338, 0.9978], ["Ga", 0.5049, 0.0044, 0.9999], ["Ga", 0.6715, 0.335, 0.0], ["Ga", 0.8265, 0.6678, 0.0002], ["Ga", 0.8386, 0.1711, 0.9982], ["N", 0.1625, 0.6716, 0.0136], ["N", 0.3326, 0.0006, 0.0132], ["N", 0.1684, 0.1722, 0.014], ["N", 0.3297, 0.5075, 0.0137], ["N", 0.5001, 0.8381, 0.0139], ["N", 0.5026, 0.3401, 0.0128], ["N", 0.6631, 0.6704, 0.0139], ["N", 0.8336, 0.0021, 0.0122], ["N", 0.6713, 0.1698, 0.0135], ["N", 0.8324, 0.5035, 0.0136], ["N", 0.9961, 0.8352, 0.0133], ["N", 0.0013, 0.3406, 0.0121], ["Ga", 0.166, 0.6666, 0.0544], ["Ga", 0.3332, 0.9972, 0.0553], ["Ga", 0.1645, 0.1672, 0.0556], ["Ga", 0.3326, 0.5013, 0.0546], ["Ga", 0.5006, 0.8334, 0.0545], ["Ga", 0.5031, 0.3367, 0.0553], ["Ga", 0.6668, 0.6681, 0.0546], ["Ga", 0.8325, 1.0, 0.0537], ["Ga", 0.668, 0.1669, 0.0544], ["Ga", 0.8344, 0.5009, 0.0545], ["Ga", 0.9994, 0.8333, 0.0544], ["Ga", 0.9996, 0.3346, 0.0537], ["N", 0.0, 0.5, 0.0682], ["N", 0.1667, 0.8333, 0.0682], ["N", 0.0, 0.0, 0.0682], ["N", 0.1667, 0.3333, 0.0682], ["N", 0.3333, 0.6667, 0.0682], ["N", 0.3333, 0.1667, 0.0682], ["N", 0.5, 0.5, 0.0682], ["N", 0.6667, 0.8333, 0.0682], ["N", 0.5, 0.0, 0.0682], ["N", 0.6667, 0.3333, 0.0682], ["N", 0.8333, 0.6667, 0.0682], ["N", 0.8333, 0.1667, 0.0682], ["Ga", 0.0, 0.5, 0.1094], ["Ga", 0.1667, 0.8333, 0.1094], ["Ga", 0.0, 0.0, 0.1094], ["Ga", 0.1667, 0.3333, 0.1094], ["Ga", 0.3333, 0.6667, 0.1094], ["Ga", 0.3333, 0.1667, 0.1094], ["Ga", 0.5, 0.5, 0.1094], ["Ga", 0.6667, 0.8333, 0.1094], ["Ga", 0.5, 0.0, 0.1094], ["Ga", 0.6667, 0.3333, 0.1094], ["Ga", 0.8333, 0.6667, 0.1094], ["Ga", 0.8333, 0.1667, 0.1094], ["N", 0.1667, 0.6667, 0.1229], ["N", 0.3333, 1.0, 0.1229], ["N", 0.1667, 0.1667, 0.1229], ["N", 0.3333, 0.5, 0.1229], ["N", 0.5, 0.8333, 0.1229], ["N", 0.5, 0.3333, 0.1229], ["N", 0.6667, 0.6667, 0.1229], ["N", 0.8333, 1.0, 0.1229], ["N", 0.6667, 0.1667, 0.1229], ["N", 0.8333, 0.5, 0.1229], ["N", 0.0, 0.8333, 0.1229], ["N", 1.0, 0.3333, 0.1229], ["Ga", 0.1667, 0.6667, 0.1641], ["Ga", 0.3333, 1.0, 0.1641], ["Ga", 0.1667, 0.1667, 0.1641], ["Ga", 0.3333, 0.5, 0.1641], ["Ga", 0.5, 0.8333, 0.1641], ["Ga", 0.5, 0.3333, 0.1641], ["Ga", 0.6667, 0.6667, 0.1641], ["Ga", 0.8333, 1.0, 0.1641], ["Ga", 0.6667, 0.1667, 0.1641], ["Ga", 0.8333, 0.5, 0.1641], ["Ga", 0.0, 0.8333, 0.1641], ["Ga", 1.0, 0.3333, 0.1641], ["N", 0.0, 0.5, 0.1776], ["N", 0.1667, 0.8333, 0.1776], ["N", 0.0, 0.0, 0.1776], ["N", 0.1667, 0.3333, 0.1776], ["N", 0.3333, 0.6667, 0.1776], ["N", 0.3333, 0.1667, 0.1776], ["N", 0.5, 0.5, 0.1776], ["N", 0.6667, 0.8333, 0.1776], ["N", 0.5, 0.0, 0.1776], ["N", 0.6667, 0.3333, 0.1776], ["N", 0.8333, 0.6667, 0.1776], ["N", 0.8333, 0.1667, 0.1776], ["Ga", 0.0, 0.5, 0.2188], ["Ga", 0.1667, 0.8333, 0.2188], ["Ga", 0.0, 0.0, 0.2188], ["Ga", 0.1667, 0.3333, 0.2188], ["Ga", 0.3333, 0.6667, 0.2188], ["Ga", 0.3333, 0.1667, 0.2188], ["Ga", 0.5, 0.5, 0.2188], ["Ga", 0.6667, 0.8333, 0.2188], ["Ga", 0.5, 0.0, 0.2188], ["Ga", 0.6667, 0.3333, 0.2188], ["Ga", 0.8333, 0.6667, 0.2188], ["Ga", 0.8333, 0.1667, 0.2188], ["N", 0.1667, 0.6667, 0.2323], ["N", 0.3333, 1.0, 0.2323], ["N", 0.1667, 0.1667, 0.2323], ["N", 0.3333, 0.5, 0.2323], ["N", 0.5, 0.8333, 0.2323], ["N", 0.5, 0.3333, 0.2323], ["N", 0.6667, 0.6667, 0.2323], ["N", 0.8333, 1.0, 0.2323], ["N", 0.6667, 0.1667, 0.2323], ["N", 0.8333, 0.5, 0.2323], ["N", 0.0, 0.8333, 0.2323], ["N", 1.0, 0.3333, 0.2323], ["H", 0.3333, 1.0, 0.2538], ["H", 0.1667, 0.1667, 0.2538], ["H", 0.3333, 0.5, 0.2538], ["H", 0.5, 0.8333, 0.2538], ["H", 0.6667, 0.6667, 0.2538], ["H", 0.6667, 0.1667, 0.2538], ["H", 0.8333, 0.5, 0.2538], ["H", 0.0, 0.8333, 0.2538], ["H", 1.0, 0.3333, 0.2538], ["Ga", 0.4546, 0.5258, 0.7918], ["O", 0.5506, 0.9574, 0.803], ["Y", 0.4188, 0.2324, 0.7775], ["Y", 0.2314, 0.8626, 0.735], ["O", 0.0226, 0.6354, 0.8805], ["O", 0.3431, 0.3486, 0.6965], ["Y", 0.3424, 0.0054, 0.6561], ["Y", 0.4221, 0.6392, 0.9326], ["Y", 0.7939, 0.7478, 0.7616], ["O", 0.6483, 0.4985, 0.6743], ["O", 0.293, 0.5106, 0.8054], ["O", 0.4252, 0.2799, 0.9239], ["O", 0.3221, 0.6375, 0.6319], ["O", 0.4594, 0.1935, 0.7338], ["Y", 0.6819, 0.703, 0.6529], ["O", 0.8055, 0.6501, 0.9616], ["Y", 0.1777, 0.5948, 0.7794], ["O", 0.0693, 0.387, 0.8514], ["O", 0.6217, 0.7424, 0.7347], ["O", 0.7562, 0.5547, 0.9036], ["O", 0.1868, 0.8289, 0.6317], ["O", 0.0049, 0.4893, 0.633], ["O", 0.1416, 0.314, 0.6323], ["O", 0.8606, 0.2225, 0.8015], ["O", 0.5992, 0.7269, 0.8976], ["O", 0.2099, 0.0254, 0.6947], ["Y", 0.5619, 0.8515, 0.7672], ["O", 0.0165, 0.8978, 0.745], ["Y", 0.6146, 0.4606, 0.9405], ["O", 0.8961, 0.7804, 0.8021], ["O", 0.0123, 0.6608, 0.6861], ["Y", 0.2087, 0.603, 0.87], ["O", 0.1766, 0.3354, 0.9608], ["Y", 0.7788, 0.8971, 0.8218], ["O", 0.6071, 0.7075, 0.794], ["Y", 0.5522, 0.9063, 0.8813], ["Y", 0.1968, 0.1798, 0.9343], ["O", 0.6642, 0.8602, 0.6276], ["Y", 0.089, 0.9806, 0.7911], ["O", 0.2299, 0.0236, 0.9042], ["Y", 0.0594, 0.9839, 0.8729], ["O", 0.8417, 0.7912, 0.8565], ["O", 0.6764, 0.3317, 0.9613], ["Ga", 0.6684, 0.0212, 0.6407], ["O", 0.6507, 0.8304, 0.9595], ["Ga", 0.8451, 0.4753, 0.8825], ["O", 0.1622, 0.4678, 0.686], ["O", 0.072, 0.6623, 0.7495], ["O", 0.7455, 0.5676, 0.7362], ["Ga", 0.3623, 0.1965, 0.7033], ["O", 0.3284, 0.7124, 0.9621], ["O", 0.5039, 0.4894, 0.6292], ["Ga", 0.4122, 0.1653, 0.8939], ["Ga", 0.5814, 0.3467, 0.8361], ["Ga", 0.7557, 0.7184, 0.8903], ["O", 0.1437, 0.9212, 0.8361], ["Y", 0.3311, 0.9042, 0.8198], ["O", 0.4424, 0.2579, 0.8615], ["Y", 0.6819, 0.171, 0.9337], ["O", 0.7474, 0.0461, 0.9061], ["O", 0.5061, 0.0694, 0.9021], ["O", 0.3664, 0.7723, 0.9063], ["O", 0.5595, 0.1964, 0.8139], ["O", 0.6493, 0.0187, 0.7347], ["Ga", 0.534, 0.3432, 0.6477], ["Y", 0.8681, 0.1763, 0.7561], ["Y", 0.9037, 0.521, 0.7234], ["O", 0.7962, 0.3112, 0.7411], ["O", 0.7695, 0.4607, 0.8469], ["Y", 0.9122, 0.1938, 0.8727], ["O", 0.4095, 0.4429, 0.7541], ["Y", 0.0435, 0.3879, 0.9361], ["O", 0.9153, 0.8446, 0.9105], ["O", 0.041, 0.1487, 0.9028], ["O", 0.0292, 0.0265, 0.9614], ["Y", 0.0983, 0.2974, 0.812], ["O", 0.8552, 0.1772, 0.9587], ["O", 0.0827, 0.3739, 0.7636], ["O", 0.5251, 0.4176, 0.8065], ["O", 0.4824, 0.5172, 0.9619], ["O", 0.8288, 0.9681, 0.7775], ["O", 0.6879, 0.0599, 0.6777], ["Y", 0.1927, 0.6729, 0.6641], ["O", 0.2815, 0.9862, 0.7776], ["Y", 0.3377, 0.8996, 0.9355], ["O", 0.0114, 0.1781, 0.7156], ["Y", 0.974, 0.7009, 0.9348], ["O", 0.6809, 0.3518, 0.628], ["Y", 0.1969, 0.3744, 0.7263], ["O", 0.8336, 0.1629, 0.627], ["O", 0.2114, 0.202, 0.7895], ["Y", 0.5567, 0.5346, 0.7158], ["Y", 0.3259, 0.467, 0.6562], ["O", 0.3509, 0.8567, 0.6901], ["O", 0.792, 0.8606, 0.685], ["O", 0.1408, 0.6849, 0.8162], ["O", 0.4958, 0.644, 0.6817], ["Ga", 0.684, 0.1298, 0.816], ["Y", 0.9609, 0.6881, 0.8342], ["O", 0.9905, 0.0836, 0.8387], ["Y", 0.9653, 0.2993, 0.6617], ["O", 0.839, 0.6862, 0.6283], ["Y", 0.8495, 0.5278, 0.6551], ["O", 0.8347, 0.3629, 0.6846], ["O", 0.1503, 0.8443, 0.9602], ["O", 0.5108, 0.0277, 0.9617], ["O", 0.0008, 0.5302, 0.9586], ["O", 0.3636, 0.1911, 0.6304], ["O", 0.7177, 0.0454, 0.8481], ["O", 0.8572, 0.3387, 0.9022], ["O", 0.506, 0.0076, 0.628], ["O", 0.3457, 0.7633, 0.7558], ["Y", 0.9926, 0.9769, 0.7055], ["O", 0.3826, 0.7983, 0.8508], ["Y", 0.5873, 0.8575, 0.7001], ["Y", 0.6488, 0.1921, 0.709], ["Y", 0.8371, 0.9669, 0.9367], ["O", 0.2205, 0.4936, 0.9086], ["O", 0.4967, 0.2095, 0.6772]]}, "structure_after_r2scan": {"lattice_angstrom": [[9.567, 5.524, 0.0], [-9.567, 5.524, 0.0], [0.0, 0.0, 47.477]], "sites_fractional": [["Ga", 0.0026, 0.4972, 0.5936], ["Ga", 0.169, 0.8286, 0.5937], ["Ga", 0.0006, 0.998, 0.584], ["Ga", 0.1617, 0.3287, 0.5938], ["Ga", 0.3314, 0.6603, 0.5941], ["Ga", 0.3379, 0.1685, 0.5923], ["Ga", 0.4983, 0.4944, 0.5904], ["Ga", 0.6628, 0.8326, 0.5895], ["Ga", 0.497, 0.9979, 0.5896], ["Ga", 0.669, 0.3321, 0.59], ["Ga", 0.8334, 0.6653, 0.5909], ["Ga", 0.835, 0.168, 0.5889], ["N", 0.1669, 0.6632, 0.5788], ["N", 0.3299, 0.9985, 0.578], ["N", 0.1687, 0.1664, 0.5783], ["N", 0.3302, 0.4938, 0.5784], ["N", 0.4943, 0.8283, 0.5773], ["N", 0.5015, 0.3312, 0.5767], ["N", 0.6652, 0.6656, 0.5777], ["N", 0.8334, 0.9981, 0.5764], ["N", 0.6661, 0.1641, 0.5765], ["N", 0.8382, 0.5006, 0.5778], ["N", 0.0035, 0.8316, 0.5779], ["N", 0.0017, 0.3336, 0.5775], ["Ga", 0.1669, 0.6658, 0.5375], ["Ga", 0.3323, 0.9997, 0.5369], ["Ga", 0.1694, 0.1695, 0.5363], ["Ga", 0.3326, 0.4997, 0.5373], ["Ga", 0.4977, 0.8317, 0.5365], ["Ga", 0.5003, 0.3331, 0.5362], ["Ga", 0.6661, 0.666, 0.5365], ["Ga", 0.832, 0.9998, 0.5351], ["Ga", 0.6661, 0.1665, 0.5359], ["Ga", 0.8349, 0.4998, 0.5368], ["Ga", 0.0011, 0.8312, 0.536], ["Ga", 0.0013, 0.3349, 0.5366], ["N", 0.0, 0.5, 0.5228], ["N", 0.1667, 0.8333, 0.5228], ["N", 0.0, 0.0, 0.5228], ["N", 0.1667, 0.3333, 0.5228], ["N", 0.3333, 0.6667, 0.5228], ["N", 0.3333, 0.1667, 0.5228], ["N", 0.5, 0.5, 0.5228], ["N", 0.6667, 0.8333, 0.5228], ["N", 0.5, 0.0, 0.5228], ["N", 0.6667, 0.3333, 0.5228], ["N", 0.8333, 0.6667, 0.5228], ["N", 0.8333, 0.1667, 0.5228], ["Ga", 0.0, 0.5, 0.4816], ["Ga", 0.1667, 0.8333, 0.4816], ["Ga", 0.0, 0.0, 0.4816], ["Ga", 0.1667, 0.3333, 0.4816], ["Ga", 0.3333, 0.6667, 0.4816], ["Ga", 0.3333, 0.1667, 0.4816], ["Ga", 0.5, 0.5, 0.4816], ["Ga", 0.6667, 0.8333, 0.4816], ["Ga", 0.5, 0.0, 0.4816], ["Ga", 0.6667, 0.3333, 0.4816], ["Ga", 0.8333, 0.6667, 0.4816], ["Ga", 0.8333, 0.1667, 0.4816], ["N", 0.1667, 0.6667, 0.4681], ["N", 0.3333, 1.0, 0.4681], ["N", 0.1667, 0.1667, 0.4681], ["N", 0.3333, 0.5, 0.4681], ["N", 0.5, 0.8333, 0.4681], ["N", 0.5, 0.3333, 0.4681], ["N", 0.6667, 0.6667, 0.4681], ["N", 0.8333, 1.0, 0.4681], ["N", 0.6667, 0.1667, 0.4681], ["N", 0.8333, 0.5, 0.4681], ["N", 0.0, 0.8333, 0.4681], ["N", 1.0, 0.3333, 0.4681], ["Ga", 0.1667, 0.6667, 0.4269], ["Ga", 0.3333, 1.0, 0.4269], ["Ga", 0.1667, 0.1667, 0.4269], ["Ga", 0.3333, 0.5, 0.4269], ["Ga", 0.5, 0.8333, 0.4269], ["Ga", 0.5, 0.3333, 0.4269], ["Ga", 0.6667, 0.6667, 0.4269], ["Ga", 0.8333, 1.0, 0.4269], ["Ga", 0.6667, 0.1667, 0.4269], ["Ga", 0.8333, 0.5, 0.4269], ["Ga", 0.0, 0.8333, 0.4269], ["Ga", 1.0, 0.3333, 0.4269], ["N", 0.0, 0.5, 0.4134], ["N", 0.1667, 0.8333, 0.4134], ["N", 0.0, 0.0, 0.4134], ["N", 0.1667, 0.3333, 0.4134], ["N", 0.3333, 0.6667, 0.4134], ["N", 0.3333, 0.1667, 0.4134], ["N", 0.5, 0.5, 0.4134], ["N", 0.6667, 0.8333, 0.4134], ["N", 0.5, 0.0, 0.4134], ["N", 0.6667, 0.3333, 0.4134], ["N", 0.8333, 0.6667, 0.4134], ["N", 0.8333, 0.1667, 0.4134], ["Ga", 0.0, 0.5, 0.3722], ["Ga", 0.1667, 0.8333, 0.3722], ["Ga", 0.0, 0.0, 0.3722], ["Ga", 0.1667, 0.3333, 0.3722], ["Ga", 0.3333, 0.6667, 0.3722], ["Ga", 0.3333, 0.1667, 0.3722], ["Ga", 0.5, 0.5, 0.3722], ["Ga", 0.6667, 0.8333, 0.3722], ["Ga", 0.5, 0.0, 0.3722], ["Ga", 0.6667, 0.3333, 0.3722], ["Ga", 0.8333, 0.6667, 0.3722], ["Ga", 0.8333, 0.1667, 0.3722], ["N", 0.1667, 0.6667, 0.3587], ["N", 0.3333, 1.0, 0.3587], ["N", 0.1667, 0.1667, 0.3587], ["N", 0.3333, 0.5, 0.3587], ["N", 0.5, 0.8333, 0.3587], ["N", 0.5, 0.3333, 0.3587], ["N", 0.6667, 0.6667, 0.3587], ["N", 0.8333, 1.0, 0.3587], ["N", 0.6667, 0.1667, 0.3587], ["N", 0.8333, 0.5, 0.3587], ["N", 0.0, 0.8333, 0.3587], ["N", 1.0, 0.3333, 0.3587], ["H", 0.3333, 1.0, 0.3372], ["H", 0.1667, 0.1667, 0.3372], ["H", 0.3333, 0.5, 0.3372], ["H", 0.5, 0.8333, 0.3372], ["H", 0.6667, 0.6667, 0.3372], ["H", 0.6667, 0.1667, 0.3372], ["H", 0.8333, 0.5, 0.3372], ["H", 0.0, 0.8333, 0.3372], ["H", 1.0, 0.3333, 0.3372], ["Ga", 0.0001, 0.5073, 0.9979], ["Ga", 0.1611, 0.8329, 0.999], ["Ga", 0.0029, 0.0021, 0.9996], ["Ga", 0.17, 0.3385, 0.9991], ["Ga", 0.3322, 0.6751, 0.9996], ["Ga", 0.3365, 0.1693, 0.0078], ["Ga", 0.4966, 0.508, 0.0002], ["Ga", 0.6629, 0.833, 0.9983], ["Ga", 0.5048, 0.0025, 0.0001], ["Ga", 0.6732, 0.3333, 0.9999], ["Ga", 0.8271, 0.6656, 0.0001], ["Ga", 0.8386, 0.1685, 0.9982], ["N", 0.164, 0.6703, 0.0135], ["N", 0.3327, 0.9993, 0.0132], ["N", 0.1693, 0.1711, 0.014], ["N", 0.3308, 0.5056, 0.0136], ["N", 0.5008, 0.8367, 0.014], ["N", 0.5043, 0.3389, 0.0128], ["N", 0.6644, 0.6689, 0.014], ["N", 0.8351, 0.0014, 0.0126], ["N", 0.6718, 0.1679, 0.0135], ["N", 0.8341, 0.5019, 0.0136], ["N", 0.9969, 0.8334, 0.0133], ["N", 0.0021, 0.3387, 0.012], ["Ga", 0.1659, 0.6664, 0.0542], ["Ga", 0.333, 0.9971, 0.0551], ["Ga", 0.1647, 0.1673, 0.0554], ["Ga", 0.3327, 0.5011, 0.0544], ["Ga", 0.5005, 0.8332, 0.0545], ["Ga", 0.5032, 0.3367, 0.0551], ["Ga", 0.667, 0.6679, 0.0545], ["Ga", 0.8326, 0.9999, 0.0538], ["Ga", 0.6681, 0.1667, 0.0544], ["Ga", 0.8346, 0.5008, 0.0544], ["Ga", 0.9993, 0.8329, 0.0543], ["Ga", 0.9997, 0.3344, 0.0536], ["N", 0.0, 0.5, 0.0682], ["N", 0.1667, 0.8333, 0.0682], ["N", 0.0, 0.0, 0.0682], ["N", 0.1667, 0.3333, 0.0682], ["N", 0.3333, 0.6667, 0.0682], ["N", 0.3333, 0.1667, 0.0682], ["N", 0.5, 0.5, 0.0682], ["N", 0.6667, 0.8333, 0.0682], ["N", 0.5, 0.0, 0.0682], ["N", 0.6667, 0.3333, 0.0682], ["N", 0.8333, 0.6667, 0.0682], ["N", 0.8333, 0.1667, 0.0682], ["Ga", 0.0, 0.5, 0.1094], ["Ga", 0.1667, 0.8333, 0.1094], ["Ga", 0.0, 0.0, 0.1094], ["Ga", 0.1667, 0.3333, 0.1094], ["Ga", 0.3333, 0.6667, 0.1094], ["Ga", 0.3333, 0.1667, 0.1094], ["Ga", 0.5, 0.5, 0.1094], ["Ga", 0.6667, 0.8333, 0.1094], ["Ga", 0.5, 0.0, 0.1094], ["Ga", 0.6667, 0.3333, 0.1094], ["Ga", 0.8333, 0.6667, 0.1094], ["Ga", 0.8333, 0.1667, 0.1094], ["N", 0.1667, 0.6667, 0.1229], ["N", 0.3333, 1.0, 0.1229], ["N", 0.1667, 0.1667, 0.1229], ["N", 0.3333, 0.5, 0.1229], ["N", 0.5, 0.8333, 0.1229], ["N", 0.5, 0.3333, 0.1229], ["N", 0.6667, 0.6667, 0.1229], ["N", 0.8333, 1.0, 0.1229], ["N", 0.6667, 0.1667, 0.1229], ["N", 0.8333, 0.5, 0.1229], ["N", 0.0, 0.8333, 0.1229], ["N", 1.0, 0.3333, 0.1229], ["Ga", 0.1667, 0.6667, 0.1641], ["Ga", 0.3333, 1.0, 0.1641], ["Ga", 0.1667, 0.1667, 0.1641], ["Ga", 0.3333, 0.5, 0.1641], ["Ga", 0.5, 0.8333, 0.1641], ["Ga", 0.5, 0.3333, 0.1641], ["Ga", 0.6667, 0.6667, 0.1641], ["Ga", 0.8333, 1.0, 0.1641], ["Ga", 0.6667, 0.1667, 0.1641], ["Ga", 0.8333, 0.5, 0.1641], ["Ga", 0.0, 0.8333, 0.1641], ["Ga", 1.0, 0.3333, 0.1641], ["N", 0.0, 0.5, 0.1776], ["N", 0.1667, 0.8333, 0.1776], ["N", 0.0, 0.0, 0.1776], ["N", 0.1667, 0.3333, 0.1776], ["N", 0.3333, 0.6667, 0.1776], ["N", 0.3333, 0.1667, 0.1776], ["N", 0.5, 0.5, 0.1776], ["N", 0.6667, 0.8333, 0.1776], ["N", 0.5, 0.0, 0.1776], ["N", 0.6667, 0.3333, 0.1776], ["N", 0.8333, 0.6667, 0.1776], ["N", 0.8333, 0.1667, 0.1776], ["Ga", 0.0, 0.5, 0.2188], ["Ga", 0.1667, 0.8333, 0.2188], ["Ga", 0.0, 0.0, 0.2188], ["Ga", 0.1667, 0.3333, 0.2188], ["Ga", 0.3333, 0.6667, 0.2188], ["Ga", 0.3333, 0.1667, 0.2188], ["Ga", 0.5, 0.5, 0.2188], ["Ga", 0.6667, 0.8333, 0.2188], ["Ga", 0.5, 0.0, 0.2188], ["Ga", 0.6667, 0.3333, 0.2188], ["Ga", 0.8333, 0.6667, 0.2188], ["Ga", 0.8333, 0.1667, 0.2188], ["N", 0.1667, 0.6667, 0.2323], ["N", 0.3333, 1.0, 0.2323], ["N", 0.1667, 0.1667, 0.2323], ["N", 0.3333, 0.5, 0.2323], ["N", 0.5, 0.8333, 0.2323], ["N", 0.5, 0.3333, 0.2323], ["N", 0.6667, 0.6667, 0.2323], ["N", 0.8333, 1.0, 0.2323], ["N", 0.6667, 0.1667, 0.2323], ["N", 0.8333, 0.5, 0.2323], ["N", 0.0, 0.8333, 0.2323], ["N", 1.0, 0.3333, 0.2323], ["H", 0.3333, 1.0, 0.2538], ["H", 0.1667, 0.1667, 0.2538], ["H", 0.3333, 0.5, 0.2538], ["H", 0.5, 0.8333, 0.2538], ["H", 0.6667, 0.6667, 0.2538], ["H", 0.6667, 0.1667, 0.2538], ["H", 0.8333, 0.5, 0.2538], ["H", 0.0, 0.8333, 0.2538], ["H", 1.0, 0.3333, 0.2538], ["Ga", 0.4496, 0.5139, 0.7924], ["O", 0.5462, 0.9462, 0.8029], ["Y", 0.4151, 0.2194, 0.7783], ["Y", 0.2244, 0.8476, 0.7356], ["O", 0.0216, 0.6243, 0.8811], ["O", 0.3388, 0.3377, 0.6968], ["Y", 0.3407, 0.9967, 0.657], ["Y", 0.4098, 0.619, 0.9317], ["Y", 0.7893, 0.7352, 0.7619], ["O", 0.6438, 0.4889, 0.6746], ["O", 0.2889, 0.4983, 0.8068], ["O", 0.4236, 0.2623, 0.9265], ["O", 0.3193, 0.6299, 0.6322], ["O", 0.4637, 0.194, 0.7344], ["Y", 0.6768, 0.6935, 0.6532], ["O", 0.8054, 0.642, 0.9617], ["Y", 0.1712, 0.5786, 0.78], ["O", 0.0629, 0.3734, 0.8516], ["O", 0.6167, 0.7295, 0.7352], ["O", 0.7559, 0.5445, 0.9037], ["O", 0.1847, 0.8234, 0.6322], ["O", 0.0023, 0.4848, 0.6331], ["O", 0.1385, 0.3076, 0.6321], ["O", 0.8553, 0.2077, 0.8022], ["O", 0.5943, 0.7111, 0.8985], ["O", 0.2105, 0.0153, 0.696], ["Y", 0.5569, 0.8385, 0.7675], ["O", 0.0129, 0.8812, 0.745], ["Y", 0.6133, 0.4523, 0.9404], ["O", 0.8921, 0.7671, 0.8023], ["O", 0.0093, 0.6522, 0.6867], ["Y", 0.205, 0.5894, 0.869], ["O", 0.1765, 0.3318, 0.9604], ["Y", 0.7753, 0.8846, 0.8219], ["O", 0.6026, 0.6957, 0.7946], ["Y", 0.5479, 0.891, 0.8815], ["Y", 0.1937, 0.1716, 0.9338], ["O", 0.6631, 0.8537, 0.6281], ["Y", 0.0849, 0.9673, 0.7911], ["O", 0.2258, 0.0179, 0.9032], ["Y", 0.0546, 0.9713, 0.8727], ["O", 0.8378, 0.7785, 0.8566], ["O", 0.6784, 0.3262, 0.9614], ["Ga", 0.6657, 0.0142, 0.641], ["O", 0.656, 0.8301, 0.9603], ["Ga", 0.8439, 0.4649, 0.8824], ["O", 0.1574, 0.4565, 0.6863], ["O", 0.0675, 0.6453, 0.7498], ["O", 0.7397, 0.5541, 0.7366], ["Ga", 0.362, 0.188, 0.7039], ["O", 0.3302, 0.7045, 0.962], ["O", 0.4998, 0.4817, 0.6295], ["Ga", 0.4111, 0.1551, 0.8949], ["Ga", 0.5808, 0.3388, 0.8367], ["Ga", 0.7521, 0.7062, 0.8905], ["O", 0.1404, 0.9079, 0.8359], ["Y", 0.326, 0.8864, 0.8189], ["O", 0.4579, 0.2694, 0.8652], ["Y", 0.6772, 0.1609, 0.9336], ["O", 0.7423, 0.0351, 0.9063], ["O", 0.5002, 0.054, 0.9023], ["O", 0.3614, 0.7572, 0.9061], ["O", 0.5533, 0.1835, 0.8156], ["O", 0.6454, 0.0068, 0.7352], ["Ga", 0.5306, 0.3344, 0.6481], ["Y", 0.8645, 0.1614, 0.7567], ["Y", 0.8984, 0.509, 0.7237], ["O", 0.7964, 0.2994, 0.7412], ["O", 0.7704, 0.4515, 0.8468], ["Y", 0.9061, 0.1804, 0.8725], ["O", 0.4031, 0.4331, 0.7547], ["Y", 0.0363, 0.376, 0.9357], ["O", 0.9121, 0.8342, 0.9106], ["O", 0.0342, 0.1361, 0.9029], ["O", 0.0295, 0.0224, 0.9616], ["Y", 0.0943, 0.2839, 0.8124], ["O", 0.8532, 0.1713, 0.9588], ["O", 0.0794, 0.3577, 0.7648], ["O", 0.5196, 0.4051, 0.8071], ["O", 0.4835, 0.511, 0.9619], ["O", 0.8259, 0.9547, 0.7778], ["O", 0.6849, 0.0496, 0.6781], ["Y", 0.1893, 0.6644, 0.6646], ["O", 0.2776, 0.9751, 0.7774], ["Y", 0.3365, 0.8865, 0.9357], ["O", 0.0094, 0.1608, 0.7177], ["Y", 0.9727, 0.6918, 0.9346], ["O", 0.6782, 0.3457, 0.6282], ["Y", 0.1914, 0.3598, 0.7269], ["O", 0.8301, 0.1566, 0.6272], ["O", 0.2091, 0.1888, 0.7906], ["Y", 0.5513, 0.5224, 0.7163], ["Y", 0.3225, 0.4581, 0.6567], ["O", 0.3477, 0.8464, 0.6904], ["O", 0.7885, 0.8467, 0.6859], ["O", 0.1358, 0.6684, 0.817], ["O", 0.4918, 0.6339, 0.6821], ["Ga", 0.6782, 0.1165, 0.8166], ["Y", 0.9578, 0.6761, 0.8343], ["O", 0.9857, 0.071, 0.8392], ["Y", 0.9632, 0.2942, 0.6612], ["O", 0.8368, 0.6799, 0.6289], ["Y", 0.8457, 0.5202, 0.6557], ["O", 0.8314, 0.3539, 0.6848], ["O", 0.1496, 0.8368, 0.9601], ["O", 0.5072, 0.0202, 0.962], ["O", 0.0021, 0.5233, 0.9586], ["O", 0.3603, 0.1836, 0.6309], ["O", 0.7114, 0.0302, 0.8483], ["O", 0.8519, 0.3265, 0.9022], ["O", 0.5039, 0.0019, 0.6284], ["O", 0.3394, 0.7534, 0.7582], ["Y", 0.9914, 0.9631, 0.7056], ["O", 0.3793, 0.7862, 0.8507], ["Y", 0.5866, 0.8472, 0.7004], ["Y", 0.647, 0.1812, 0.7095], ["Y", 0.837, 0.9597, 0.9364], ["O", 0.2128, 0.4782, 0.908], ["O", 0.4952, 0.2005, 0.6776]]}, "definitions": "The barrier for holes is the channel's valence edge less the insulator's, and that for electrons is the insulator's conduction edge less the channel's. By our own rule, the glass's valence edge passes over one filled level for every 20 anions, which in oxides usually puts it 0.2 to 0.7 eV under the highest, and with nitrogen can put it further. Its conduction edge passes over up to as many empty levels that are spread over fewer than ten atoms.", "run_times": ["r²SCAN and HSE06 on the channel's crystal (4 atoms): 11 s on 16 vCPUs (Intel Xeon).", "melt, quench and vibrations of the glass with PET-MAD, 6 runs (100 atoms): 1,269 to 1,953 s each on 4 vCPUs (AMD EPYC).", "r²SCAN relaxation of the glass in the DFT code, 6 runs (100 atoms): 99 to 642 s each on 16 vCPUs (AMD EPYC, Intel Xeon).", "levels of the glass in the DFT code, once with HSE06 and twice with dielectric-dependent PBE0, 6 runs (100 atoms): 203 to 307 s each on 16 vCPUs (AMD EPYC).", "melt and quench of the insulator on the channel with PET-MAD, 10 runs (287 atoms): 715 to 1,841 s each on 16 vCPUs (AMD EPYC, Intel Xeon).", "r²SCAN relaxation of the stack in the DFT code, 10 runs (377 atoms): 333 to 1,041 s each on 16 vCPUs (AMD EPYC, Intel Xeon)."]}